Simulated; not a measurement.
{"property": "adsorption energy", "adsorbate": "CH4", "adsorbate_name": "methane", "adsorbate_formula": "CH4", "surface": "bare rutile SnO₂(110)", "series": ["Adsorption of the hydrides of C, N, O and F on bare rutile SnO₂(110), changing the element", "Adsorption of the fluoromethanes on bare rutile SnO₂(110), changing the number of F", "Adsorption of compounds of C on bare rutile SnO₂(110), changing the ligands", "Adsorption of the compounds MH4 on bare rutile SnO₂(110), changing the central atom M", "Adsorption of CH4 on bare oxides, changing the oxide", "Adsorption of CH4 on the bare (110) faces of rutile oxides, changing the metal", "Adsorption of CH4 on rutile SnO₂(110), changing how the surface is ended"], "definition": "The energy of the slab with one adsorbate, less those of the relaxed clean slab and the free adsorbate, so that a negative one means binding. It has no zero-point, thermal or spin–orbit term.", "method": "Plane-wave PAW DFT, with a dipole correction and Gaussian smearing of 0.01 eV, extrapolated to none. r²SCAN+rVV10 relaxed the slabs at a cutoff of 570 eV with the Γ point. rev-vdW-DF2, RPBE-D3, HSE06-D3 and ωB97M-V are self-consistent single points on those structures, at 510 eV (570 for ωB97M-V). D3 is the dftd3 library's, with zero damping for RPBE and Becke–Johnson damping for HSE06. The free adsorbate is in a box, at Γ. The DFT code's cutoffs are the middle of a smooth edge, and its single points have its search for lower electronic states. The slab's runs have no spin, and that with the adsorbate was tested for a magnetic state.", "slab": "The slab was cut from the bulk crystal, with 4 trilayers, of which the lowest 2 are held. Its back is bare and relaxed. Its cell has 96 O and 48 Sn, and one adsorbate on one side, which is 0.78 per nm².", "search": "The learned potential PET-MAD with D3 proposed poses from 80 starts and 48 further moves. DFT took a few steps in 10 trials, and went on to relax 3. The search was for the whole molecule, and didn't look for its reactions, whose products may lie much lower. Starts were put in contact, so a barrier may lie between the gas and a structure here.", "known_errors": "Against 25 measured energies of small molecules on bare MgO, TiO₂ and ZnO, r²SCAN+rVV10 passed our check. It missed them by 0.12 eV on average (20% of their mean), always binding too strongly, and changes between like cases by 0.08 eV (23%). The other methods' errors in the energies were 9% in rev-vdW-DF2, 17% in RPBE-D3, 24% in HSE06-D3 and 19% in ωB97M-V. In 76 adsorptions of molecules on silicon and, less often, its oxide and nitride, mostly weak ones, the mean differences from our values corrected to CCSD(T) were 8% (0.05 eV) for r²SCAN+rVV10, 10% for rev-vdW-DF2, 12% for ωB97M-V, 15% for RPBE-D3 and 17% for HSE06-D3. In 70 random cases, two searches that were at least as thorough as this one differed by over 0.05 eV in five (by up to 1.2 eV, or about 50%), and in a sixth only one of them found a minimum with the molecule whole. So a lower structure is missed in a few per cent or more. In 25 cases, 1.3 to 2 times the area moved the energy by 0.02 eV on average (1%), and 0.19 at most. In 27 cases on nine crystalline faces, a slab half as thick again moved it by 0.01 eV on average (1%) and 0.08 at most, but on rutile TiO₂(110) the thickness moved it by up to 0.3 eV (12%).", "notes": ["Binding on this face changes with the number of layers. On the bare slab, split water is bound about 0.1 eV (6%) more weakly than with five or six."], "adsorption_energy_eV": {"r²SCAN+rVV10": -0.41, "rev-vdW-DF2": -0.29, "RPBE-D3": -0.25, "HSE06-D3": -0.41, "ωB97M-V": -0.44}, "agreement": "The 5 functionals agree on the sign. They span 0.19 eV, or 46% of r²SCAN+rVV10's value.", "in_r²SCAN+rVV10": {"geometry": {"about": "A bond here is a distance within 0.4 Å of the sum of two covalent radii, or 0.3 Å with H.", "binding": "No atom of it is within bonding distance of the surface, and it has no ordinary hydrogen bond.", "pair_that_comes_nearest_to_a_bond_ang": {"adsorbate C to surface Sn": 2.92}, "height_of_its_lowest_C_over_the_outermost_O_ang": 1.4, "its_most_changed_bonds_free_and_adsorbed_ang": {"C–H": [[1.087, 1.097], [1.088, 1.097], [1.087, 1.088], [1.088, 1.089]]}, "largest_move_in_the_slab_but_for_H_ang": {"Sn": 0.05}, "shortest_distance_to_its_periodic_images_ang": 10.31}, "parts_of_the_energy_eV": {"straining_the_slab": 0.03, "straining_the_adsorbate": 0.05, "joining_the_two_in_those_shapes": -0.49}, "rVV10's_term_within_the_whole_eV": -0.16, "bader_charges_e": {"net_on_the_adsorbate's_atoms": 0.04}, "dipole_of_the_free_adsorbate_debye": 0.0, "shift_of_the_vacuum_level_on_adsorption_eV": -0.3, "vibrations": {"about": "Harmonic and unscaled. The slab is fixed. Modes against the surface are rough, and those under 100 cm⁻¹ aren't listed.", "free_per_cm": [3151, 3149, 3149, 3031, 1561, 1561, 1326, 1325, 1325], "adsorbed_per_cm": [3156, 3100, 3057, 2950, 1553, 1545, 1374, 1328, 1236, 299, 168, 159, 153], "change_of_zero_point_energy_on_adsorption_eV": 0.04}, "structure": {"about": "In Å, from the slab's nearest atom, with z along the outward normal.", "cell_ang": [[11.709, 0.0, 0.0], [4.018, 10.997, 0.0], [0.0, 0.0, 30.0]], "adsorbate": ["C -1.96 2.67 1.40", "H -2.76 2.11 1.87", "H -1.34 1.96 0.84", "H -1.32 3.12 2.15", "H -2.42 3.50 0.84"], "nearest_atoms_of_the_slab": ["O 0.00 0.00 0.00", "O -3.80 5.43 0.00", "Sn -1.90 2.71 -1.52", "O -1.29 4.66 -1.30", "O 0.14 2.61 -1.31", "O -3.94 2.81 -1.31", "O -2.51 0.77 -1.31", "Sn 1.33 0.89 -1.17", "Sn -2.51 6.38 -1.17", "Sn -5.13 4.54 -1.17", "Sn -1.29 -0.95 -1.17"]}}, "orbital_levels_from_the_vacuum_eV": {"about": "A thin slab's edges differ from a thick crystal's, and may be those of either face. An empty level within 1.2 eV of the vacuum is left out.", "r²SCAN+rVV10": {"clean_slab_over_the_whole_zone": {"highest_filled": -7.83, "lowest_empty": -6.4}, "free_adsorbate": {"highest_filled": -9.78}, "with_the_adsorbate_on_the_mesh": {"highest_filled": -7.55, "lowest_empty": -6.08, "shares_of_those_on_the_adsorbate": [0.0, 0.0]}}, "HSE06": {"clean_slab_over_the_whole_zone": {"highest_filled": -8.64, "lowest_empty": -6.22}, "free_adsorbate": {"highest_filled": -10.58}, "with_the_adsorbate_on_the_mesh": {"highest_filled": -8.38, "lowest_empty": -5.91, "shares_of_those_on_the_adsorbate": [0.0, 0.0]}}}, "runs_below": "They are those on the slab with its adsorbate, and any that ran out of memory. The references' had like inputs, and are left out with their warnings. The first steps were stopped after six on purpose, which the DFT code can call a failure.", "run_times": ["search for poses with the learned potential PET-MAD-S 1.6.0 and D3 (149 atoms): 1,132 s on 16 vCPUs (Intel Xeon).", "r²SCAN+rVV10 first steps from several poses in the DFT code, 3 runs (149 atoms): 258 to 559 s each on 8 vCPUs (AMD EPYC).", "r²SCAN+rVV10 relaxation, 3 runs (149 atoms): 191 to 205 s each on 8 vCPUs (AMD EPYC).", "r²SCAN+rVV10 forces at displaced structures, for vibrations, in the DFT code (149 atoms): 2,118 s on 8 vCPUs (AMD EPYC).", "r²SCAN+rVV10 single point (149 atoms): 390 s on 8 vCPUs (AMD EPYC).", "rev-vdW-DF2 and RPBE single points (149 atoms): 99 s on 8 vCPUs (AMD EPYC).", "HSE06 single point (149 atoms): 20 s on one H200.", "ωB97M-V single point (149 atoms): 26 s on one H200."]}